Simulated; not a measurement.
{"formula": "C26H40FeN2O2", "space_group": "P-1", "property": "band gap", "method": {"name": "HSE06, without phonons or spin–orbit coupling, but for the values that name the coupling", "program": "dft", "known_error": "In our tests on crystals of molecules or rare-gas atoms, HSE06's gap was 2 to 4.6 eV narrower than our G₀W₀'s and 3.8 narrower than one measured band gap, though 0.3 above one edge of absorption."}, "notes": ["If this gap lies between the filled and the empty d levels of Fe, HSE06 may overstate it, since in pyrite it sets such levels over 1 eV farther apart than GW does (Zhang and Jiang, 2021, Front. Chem. 9, 747972).", "Coordinates of k are in the reciprocal axes of the conventional cell."], "values": {"band_gap_eV": 5.02, "gap_type": "direct", "valence_top_at": "zone-boundary point k = (0, 0.5, −0.5)", "conduction_bottom_at": "zone-boundary point k = (0, 0.5, −0.5)", "least_direct_gap_eV": 5.02, "band_gap_with_spin_orbit_eV": 4.99}, "structure": {"cell": {"a": 5.89, "b": 7.845, "c": 12.188, "alpha": 100.1, "beta": 93.34, "gamma": 94.69}, "sites": [["N", "2i", 0.3978, 0.1942, 0.5697], ["H", "2i", 0.0529, 0.597, 0.7202], ["H", "2i", 0.0729, 0.5705, 0.8617], ["H", "2i", 0.0477, 0.2196, 0.5331], ["H", "2i", 0.1126, 0.575, 0.2381], ["H", "2i", 0.1088, 0.0461, 0.6032], ["H", "2i", 0.1428, 0.2634, 0.6761], ["H", "2i", 0.2302, 0.213, 0.8722], ["H", "2i", 0.2114, 0.8677, 0.8054], ["H", "2i", 0.1745, 0.178, 0.3693], ["H", "2i", 0.184, 0.709, 0.0593], ["H", "2i", 0.2025, 0.3967, 0.4346], ["H", "2i", 0.2655, 0.4015, 0.0249], ["H", "2i", 0.277, 0.8574, 0.3769], ["H", "2i", 0.4557, 0.0079, 0.085], ["H", "2i", 0.4657, 0.5197, 0.1304], ["H", "2i", 0.4355, 0.753, 0.2692], ["H", "2i", 0.4874, 0.4748, 0.3139], ["H", "2i", 0.4553, 0.7405, 0.7281], ["H", "2i", 0.5071, 0.3042, 0.0691], ["H", "2i", 0.5081, 0.9751, 0.3258], ["Fe", "1a", 0, 0, 0], ["C", "2i", 0.0447, 0.4393, 0.2125], ["C", "2i", 0.0818, 0.1223, 0.8716], ["C", "2i", 0.0722, 0.9389, 0.8363], ["C", "2i", 0.1366, 0.837, 0.0925], ["C", "2i", 0.1513, 0.1365, 0.1502], ["C", "2i", 0.161, 0.1804, 0.5956], ["C", "2i", 0.2411, 0.3256, 0.1873], ["C", "2i", 0.2799, -0.0038, 0.1058], ["C", "2i", 0.2984, 0.2922, 0.3943], ["C", "2i", 0.3778, 0.391, 0.0973], ["C", "2i", 0.4064, 0.3414, 0.2926], ["C", "2i", 0.4458, 0.8502, 0.3462], ["C", "2i", 0.4765, 0.253, 0.4795], ["O", "2i", 0.3172, 0.7294, 0.5341]], "relaxed_in": "r²SCAN+rVV10", "starting_structure": "a measured one from the Crystallography Open Database"}, "ground_state": {"method": "r²SCAN+rVV10", "program": "dft", "energy_above_hull_meV_per_atom": 119, "band_gap_eV": 3.16, "magnetic_order": "none"}, "notes_on_the_results": {"notes": ["The valence bands are as high at the zone-boundary point k = (0.5, 0, 0), to within 0.01 eV.", "The gap with spin–orbit coupling is HSE06's, less the 0.03 eV that the coupling takes from the gap in r²SCAN on this structure.", "The remaining notes are on the crystal's structure and ground state.", "Its volume ends 7% smaller than in the measured structure from which it began. The calculation leaves out thermal and zero-point expansion."]}, "run_times": {"this_property": ["HSE06 single point with band energies (71 atoms, 12 k-points, bands at 6 k-points): 37 s on 16 vCPUs (AMD EPYC).", "r²SCAN single point, 2 runs (71 atoms): 10 s (18 k-points) and 21 s (80 k-points) on 16 vCPUs (AMD EPYC).", "r²SCAN single point with band energies, 3 runs (71 atoms, 18 k-points): from 11 s (bands at 15 k-points) to 26 s (bands at 103 k-points) on 16 vCPUs, summing to 53 s.", "r²SCAN+SOC single point with band energies (71 atoms, 18 k-points, with a search for the band edges over many further k-points): 31 s on 16 vCPUs (AMD EPYC).", "Together these used 41 vCPU-minutes.", "Of these, the runs added for a study of the band edges with spin–orbit coupling (methods run: r²SCAN, r²SCAN+SOC) used 31 vCPU-minutes.", "A calculation may also rest on runs that weren't added for it."]}}